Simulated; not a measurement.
{"formula": "Hf5Si3", "space_group": "P6_3/mcm", "property": "surface energy and work function", "of": {"face": "(1 0 -1 0)", "terminations": ["Hf, with Hf at 0.55 Å and Si at 0.94 Å beneath it as cut", "HfSi, with Hf at 1.72 Å beneath it as cut"]}, "method": {"name": "r²SCAN on a slab", "program": "dft", "known_error": "In our r²SCAN tests, work functions were 0.2 eV too low on average and up to 0.7 (37 faces of 16 crystals), and five elements' mean surface energies within 21% of measurement; compounds' are untested."}, "notes": ["The surface stress is rough: in our test on one face of a metal, it went from 0.8 to 1.9 N/m with the mesh and the thickness.", "The cut breaks 27.9 Hf–Hf (3.29 to 3.44 Å) and 18.6 Hf–Si (2.70 to 2.79 Å) bonds per nm², for the two new faces together.", "The slab's two sides differ, so its energy and stress are their means, and any pair of numbers is in the order of the terminations.", "The slab is bare and stoichiometric. A learned potential (PET-OMat) chose its cut and starting positions, from which r²SCAN relaxed it, with its middle held. A reconstruction may have been missed, and no other thickness was tried.", "The values leave out spin–orbit coupling."], "structure": {"cell": {"a": 7.863, "c": 5.479}, "sites": [["Hf", "4d", "1/3", "2/3", 0], ["Hf", "6g", 0.2529, 0, 0.25], ["Si", "6g", 0.6096, 0, 0.25]], "relaxed_in": "r²SCAN", "starting_structure": "a calculated one from the Materials Project", "slab": {"atoms": 32, "thickness_A": 13.6, "surface_cell": {"a": 5.48, "b": 7.86, "gamma": 90.0}}}, "values": {"mean_surface_energy_J_per_m2": 2.34, "work_function_eV": [3.64, 3.73], "mean_tensile_surface_stress_averaged_over_directions_N_per_m": 1.1, "outer_atoms_move_out_from_slab_middle_A": [{"Hf": -0.18}, {"Si": 0.0, "Hf": -0.09}]}, "ground_state": {"method": "r²SCAN", "program": "dft", "energy_above_hull_meV_per_atom": 38, "magnetic_order": "none"}, "run_times": {"this_property": ["The learned potential PET-OMat, first guess at the structure, which DFT may not use (16 atoms): 7 s on 4 vCPUs (Intel Xeon).", "The learned potential PET-OMat, screening and relaxations of candidate slabs, 3 runs (at most 112 atoms): from 68 s (1 face) to 2.7 min (11 faces) on 16 vCPUs (AMD EPYC), summing to 5.1 min.", "r²SCAN relaxation in a fixed cell, 2 runs (32 atoms, cell with vacuum, 5 steps): 1.7 min (25 k-points) and 2.2 min (35 k-points) on 4 vCPUs (AMD EPYC).", "r²SCAN relaxation in a fixed cell, 3 runs (cell with vacuum): from 79 s (48 atoms, 20 k-points, 5 steps) to 3.2 min (48 atoms, 20 k-points, 6 steps) on 16 vCPUs (AMD EPYC), summing to 6.4 min.", "r²SCAN single point, 5 runs: from 22 s (16 atoms, 588 k-points) to 12 min (32 atoms, 336 k-points) on 4 vCPUs, summing to 23 min.", "r²SCAN single point (64 atoms, 28 k-points, cell with vacuum): 5 s on one H100 GPU.", "r²SCAN single point, 3 runs (cell with vacuum): from 46 s (32 atoms, 70 k-points) to 2.8 min (48 atoms, 42 k-points) on 16 vCPUs, summing to 4.7 min.", "Together these used 6.1 vCPU-hours and 5 s of an H100.", "These runs were for 5 cuts of its faces together."]}}